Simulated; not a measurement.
{"formula": "CdSe", "space_group": "P6_3mc", "property": "point defect", "of": {"defect": "La on Cd's site"}, "method": {"name": "HSE06 supercell at one k-point, with the atoms relaxed from where r²SCAN+rVV10 left them after a search in PBEsol, and corrected for its size, with r²SCAN+rVV10's changes of energy in a larger supercell of 96 atoms", "program": "VASP 6.6.1, with our DFT code for the band gap and the permittivities, and pydefect 0.10.1 for the correction", "known_error": "Twenty donors' levels were 0.13 eV from measured ones on average, but the eight deeper than 0.1 eV were 0.3 off and the worst 1.2; those tests had no larger supercell and no relaxation in the hybrid. This method failed a later check on impurities of many sorts, though it would have passed without the cases in Ge. It missed 11 of 52 measured levels, and we allowed at most a fifth. With each missed one put at a band edge, it was off by 17% of the gap on average, and a guess of mid-gap by 24%. That leaves out 54 more, which it hadn't settled or hadn't been run for. Of the 33 in hosts other than Ge it missed 2, and was off by 9%, against that guess's 24%."}, "notes": ["Charges from +1 to −1 were calculated, in a supercell of 48 atoms whose images lie 11.1 Å apart. There, at one mean-value k-point, away from Γ, VASP relaxed eleven defect structures with PBEsol, and then, with r²SCAN+rVV10, the best at each charge that the defect held. A relaxation stops, often at its first step in the second functional, once it is predicted to gain under 4 meV more in the first or 8 meV in the second, and that gain is counted. One that runs out of steps may have up to 50 meV left. The size correction (after Kumagai and Oba) uses a static permittivity of 9.4 to 9.9 by axis.", "Only the nearest neighbours are listed, so longer bonds may be left out.", "A shallow level's depth isn't the hybrid's own, since the model takes its mass and permittivity from the study in r²SCAN."], "caution": "Some of these results are doubtful; see the notes after them.", "structure": {"cell": {"a": 4.317, "c": 7.042}, "sites": [["Cd", "2b", "1/3", "2/3", 0], ["Se", "2b", "1/3", "2/3", 0.3757]], "relaxed_in": "r²SCAN+rVV10", "starting_structure": "a measured one from the Crystallography Open Database"}, "values": {"host_band_gap_eV": 1.58, "stable_charges": [1, 0], "further_charges_may_be_stable": true, "transition_levels": [{"charges": "+1/0", "above_valence_band_eV": 1.57, "below_conduction_band_eV": 0.02, "kind": "shallow donor"}]}, "ground_state": {"method": "r²SCAN+rVV10", "program": "our DFT code", "energy_above_hull_meV_per_atom": 0, "magnetic_order": "none"}, "notes_on_the_results": {"notes": ["VASP then relaxed the perfect cell and two of the defect's structures in HSE06, on the same lattice but without dispersion forces. The perfect cell's atoms hardly moved. The valence-band top is the perfect cell's highest level, moved by r²SCAN's step from its k-point to the true top, and the gap of 1.6 eV is HSE06's by our DFT code.", "With r²SCAN+rVV10, VASP also relaxed the states that are stable or nearly so in a larger supercell, of 96 atoms whose images lie 14.1 Å apart, and corrected them likewise. That changed their energies by +0.04 eV at +1. HSE06 wasn't run in that cell, and its energies at those charges are given the same changes.", "As the Fermi level rises through the gap, the defect's charge goes from +1 to 0. (+1/0) is shallow: no deeper state of its electron was found, and a hydrogen-like model with a calculated band mass of 0.11 free-electron masses binds it by roughly 0.017 eV. No negative state was found to be stable in the gap.", "Counting from the valence-band top, the study from r²SCAN+rVV10's energies, in the same gap, has (+1/0) shallow, about 0.017 eV from the conduction-band bottom by a hydrogen-like model.", "At a charge of +1, it has 4 Se at 2.83 to 2.92 Å, where Cd had 4 Se at 2.64 Å, and lies 0.5 Å off the site.", "In HSE06 some of the charge is in a band at a charge of 0, so that state is left out.", "The defect's own relaxation in HSE06 gained 0.01 eV at +1.", "Where La has a partly filled d or f shell, its levels are less sure, since its starting structures and spins come from semilocal functionals, and a hybrid too can misplace such a shell. At a charge of −1 the extra electrons spread widely from each of the search's usual starting structures that settled in PBEsol, whose conduction band lies too low. So four distorted starting structures were relaxed again at a k-point where that band lies 0.75 eV higher. The lowest structure that kept those electrons localised gave no such state back at the usual k-point, with its atoms held. A DX centre isn't ruled out.", "These further numbers aren't settled. A state at a charge of 0 isn't counted, since some of the charge is in a band. If it is counted, then by HSE06's own states, at +1 and 0, (+1/0) lies 0.78 eV inside the conduction band. The energy of so spread an electron depends on the cell. At its one k-point, the perfect crystal's lowest empty level lies 1.11 eV above the conduction-band bottom, and the electron gains up to 0.10 eV by exchange with itself.", "The functionals r²SCAN+rVV10, HSE06 and DD-RSH-CAM agree that this defect can turn positive (a donor level), and that it is stable at a charge of +1 and 0. A level counts here however deep it is, and needn't dope the crystal. Further charges may be stable in each. The one level that can be compared is (+1/0): r²SCAN+rVV10, HSE06 and DD-RSH-CAM make it shallow by the same hydrogen-like model, and differ by 1% of the gap. These results aren't independent: each hybrid starts from r²SCAN+rVV10's structures and spins and tries no other charge, and r²SCAN+rVV10 takes HSE06's band edges.", "Across a series of dopants on Cd's site in this crystal, r²SCAN+rVV10, HSE06 and DD-RSH-CAM agree on the trend of the levels that all three give as values. Among 6 dopants, 11 pairs of those levels have the same charges and lie at least 5% of the gap apart in some functional, and all three put 11 of these pairs in the same order. That leaves out any level that one of them doesn't settle, on which they may agree less. On whether a dopant can turn positive, negative, both or neither anywhere in the gap, they agree for 6 of the 6 whose stable charges all three give.", "The remaining notes are on the crystal's structure and ground state.", "At its size, the gap in r²SCAN+rVV10 is typically 20 to 40% too narrow, by our tests, and can be under half the real one."]}, "run_times": {"this_property": ["Our DFT code, r²SCAN single point, 2 runs (4 atoms): 6 s (108 k-points) and 7 s (486 k-points) on 4 vCPUs (AMD EPYC).", "Our DFT code, r²SCAN single point with band energies, 3 runs (4 atoms): from 5 s (108 k-points, bands at 3 k-points) to 8 s (108 k-points, bands at 64 k-points) on 4 vCPUs (AMD EPYC), summing to 20 s.", "Our DFT code, HSE06 single point (4 atoms, 196 k-points): 13 s on 16 vCPUs (AMD EPYC).", "Our DFT code, r²SCAN DFPT Γ-point phonons, permittivity and Born charges with their ground state (4 atoms, 245 k-points, 700-point k-mesh for the density and further k-points of its own for the field's response): 83 s on 4 vCPUs (AMD EPYC).", "pydefect, finite-size charge corrections, 13 runs: 2 to 3 s each on 4 vCPUs (AMD EPYC), summing to 29 s.", "Its runs, timed or not, include those on the perfect crystal, and the semilocal search for the defect's structures."]}}